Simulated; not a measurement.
{"formula": "Cu3Mo2O9", "space_group": "Pnma", "property": "lattice thermal conductivity", "of": {"temperature_K": 300}, "method": {"name": "the phonons' Boltzmann equation with three-phonon, four-phonon and isotope scattering but none by spins, and wave-like tunnelling between branches, on forces from r²SCAN", "program": "The DFT code, phono3py 4.13 and FourPhonon 1.3, with our own scripts for the force constants", "known_error": "In our tests near 300 K, some in PBEsol, crystals that were too anharmonic for this method or had imaginary modes came out at 0.3 to 4 times the measured value."}, "notes": ["An element's sites are numbered in the order in which the structure lists them.", "Wavevectors q are in the reciprocal axes of the conventional cell.", "The remaining notes are on the crystal's structure and ground state.", "A real form can lie above another if it is made at high pressure or temperature. DFT can also misrank two forms, as r²SCAN puts rutile above anatase, and hcp Co above bcc.", "r²SCAN can choose the wrong magnetic order, or give one to a crystal that really has none."], "caution": "Some of these results are doubtful; see the notes after them.", "values": {"conductivity_W_per_m_K": null}, "structure": {"cell": {"a": 7.777, "b": 6.835, "c": 14.597}, "sites": [["Cu", "4a", 0, 0, 0], ["Cu", "4c", 0.1561, 0.25, 0.1344], ["Cu", "4c", 0.3023, 0.25, 0.9327], ["Mo", "4c", 0.138, 0.25, 0.3813], ["Mo", "4c", 0.2493, 0.25, 0.6582], ["O", "4c", 0.0435, 0.25, 0.6069], ["O", "4c", 0.0932, 0.25, 0.0066], ["O", "4c", 0.1761, 0.25, 0.2624], ["O", "4c", 0.2232, 0.25, 0.7748], ["O", "4c", 0.4185, 0.25, 0.0976], ["O", "8d", 0.1279, 0.5373, 0.1231], ["O", "8d", 0.2312, 0.0358, 0.4309]], "relaxed_in": "r²SCAN", "starting_structure": "a measured one from the Crystallography Open Database"}, "ground_state": {"method": "r²SCAN", "program": "dft", "energy_above_hull_meV_per_atom": 10, "magnetic_order": "antiferromagnetic"}, "notes_on_the_results": {"notes": ["The conductivity isn't settled, since the calculation gives its phonons a mean width of 12.2% of their frequencies, which is too wide for the method, whose limit is 8%. That width may be the method's error, since the crystal has stiff bonds, with phonons up to 992 cm⁻¹, and where such bonds swing, as in a molecular ion, this method can overstate four-phonon scattering. Without four-phonon scattering, whose calculated rates are unsure once they are so high, the mean width would be 6.1%. The fitted force constants give no imaginary phonon.", "The solution itself came to 0.94 W/(m K), as a mean over directions. That and the figures below may be far off, and count as no values. In our tests, crystals that were too anharmonic mostly came out at 0.4 to 0.9 times their measured conductivities, but CuI at 4 times. The force constants were fitted to the forces in 36 randomly displaced supercells, with Born charges found by perturbation theory with PBEsol+U, on the crystal as relaxed in that, with a U of 7 eV on Cu and 4.38 eV on Mo.", "By direction, the solution came to 0.78 W/(m K) along a, 1.26 along b and 0.78 along c. These values by direction aren't settled, since the mesh of phonons is too coarse for them.", "The forces are those of the antiferromagnetic state that was calculated, at 0 K. Its spins then have less symmetry than the crystal, so the fit averages the force constants over their domains, and misses the harmonic forces by 0.2%. Heat that the spins carry is left out, and so is their scattering of phonons. That scattering would lower the lattice's part, above all where the spins are disordered. In our test at 300 K, MnF₂, MnO and MnTe, and NiO and Fe₂O₃ with a U, came out at 0.7 to 1.4 times their measured conductivities, but Cr₂O₃ at 3.4 times.", "The heat capacity is 2.28 MJ/(m³ K). In displacements as large as classical thermal motion's, the cubic forces are 15% of the harmonic ones. The strongest bonds set that figure, which says little of a loosely held atom. Over all the modes, most of which carry little heat, the phonons' widths are on average 12.2% of their frequencies, and would be 6.1% without four-phonon scattering. Four-phonon collisions make 31% of the scattering of those that carry the heat.", "Half of the heat is carried by phonons below 116 cm⁻¹, and nine tenths below 485, in a spectrum that reaches 992 and whose widest gap runs from 536 to 630. Half is carried by free paths of over 0.94 nm, in modes that hold 4.5% of the heat capacity. Half is carried by phonons that are faster than 1.9 km/s, and half by those that live longer than 0.52 ps. These medians follow whichever modes still carry the heat, so more scattering can raise them.", "By frequency, in steps of 100 cm⁻¹ from zero, the shares of the heat are 45, 16, 23, 5, 2, 3 and 4%, with 3% above 700. By branch, counted from the lowest at each wavevector, the first 6 carry 2, 22, 5, 2, 2 and 1%, and the other 162 together 66%.", "These are the 8 modes with the largest shares of the heat on this mesh of 75 wavevectors, each with its number of equivalent wavevectors, its frequency, speed and lifetime, and their joint share: branch 2 at q = (1/5, 0, 0), ×2, 23 cm⁻¹, 2.5 km/s, 29 ps, 13.6%; branch 2 at q = (0, 0, 1/3), ×2, 19 cm⁻¹, 2.5 km/s, 16 ps, 6.8%; branch 3 at q = (0, 1/5, 0), ×2, 25 cm⁻¹, 2.7 km/s, 3.3 ps, 2.1%; branch 3 at q = (2/5, 0, 0), ×2, 42 cm⁻¹, 2.1 km/s, 4.5 ps, 1.1%; branch 69 at q = (1/5, 2/5, 1/3), ×8, 230 cm⁻¹, 3.6 km/s, 0.37 ps, 0.8%; branch 6 at q = (0, 1/5, 1/3), ×4, 49 cm⁻¹, 2.3 km/s, 1.6 ps, 0.8%; branch 1 at q = (0, 0, 1/3), ×2, 15 cm⁻¹, 2.0 km/s, 2.7 ps, 0.7%; branch 1 at q = (1/5, 0, 1/3), ×4, 24 cm⁻¹, 1.8 km/s, 1.7 ps, 0.7%. The modes nearest Γ also stand for the longer waves that the mesh misses, so their shares, and those of the lowest frequencies, depend on the mesh. The four-phonon rates are sampled at random, so the lifetime and share of a mode that is scattered mostly that way can be far off.", "It would be 43% higher without four-phonon scattering, 2% higher with one isotope of each element, and 1% lower by relaxation times, which treat every collision as resisting the flow. Tunnelling between modes gives 63% of it, or 0.59 W/(m K), which is left out of the shares of the heat above. Our own correction for the longest sound waves, which phono3py's mesh samples poorly, gives 4% of the conductivity. In grains of 100 nm, whose walls scatter every phonon, it is 0.90 W/(m K), or 96% as much. That includes 0.59 W/(m K) of tunnelling, which was calculated again with the walls' scattering added to the modes' widths. Of the heat in those grains, tunnelling aside, half is carried below 156 cm⁻¹ and nine tenths below 500, and the lowest three branches carry 21%. Tunnelling isn't calculated again for the mean values without four-phonon scattering and with one isotope of each element, but is held at 0.59 W/(m K).", "By the fitted force constants, the lowest optical mode at Γ is 13 cm⁻¹, with 75% of its kinetic energy on O (35% on O5 and 32% on O3) and 18% on Mo (14% on Mo1); and the lowest mode of the waves that double the cell, at q = (0, 0, 1/2), is 22 cm⁻¹, moving the atoms mostly along a, with 38% of its kinetic energy on Cu (15% on Cu3 and 13% on Cu1), 34% on Mo (18% on Mo2 and 16% on Mo1) and 28% on O. Under 40 cm⁻¹ the fit can be off by tens of cm⁻¹, and can hide a weak instability. A mode can be low because its atoms are heavy, so these shares needn't show which atom is held most loosely.", "At 300 K its phonons are strongly damped. Heat then also shifts their frequencies, which is left out, and can change the value by a third or more. The widths and the four-phonon share may be too high, and the conductivity too low, since the crystal has stiff bonds, with phonons up to 992 cm⁻¹, and where such bonds swing, as in a molecular ion, this method can overstate four-phonon scattering.", "In its harmonic spectrum, by frozen waves, a mode at Γ or on the zone's boundary is too soft, beside the calculation's noise, to be sure of its frequency or that it's real.", "The remaining notes are on the crystal's structure and ground state.", "Another structure of this formula, one from the Materials Project in space group P-1, lies 7 meV per atom below the crystal.", "In its magnetic order, a distortion shifts atoms by up to 0.01 Å, which is averaged out in the structure that is given.", "Without a U, the gap in r²SCAN of a compound with moments on an open d shell can be several times too narrow."]}, "run_times": {"this_property": ["Drawing of randomly displaced supercells: 6 s on 4 vCPUs (AMD EPYC).", "r²SCAN single point, 40 runs (spin-polarised): from 50 s (168 atoms, 2 k-points) to 10 min (280 atoms, 2×2×2 k-mesh) on 16 vCPUs (AMD EPYC), summing to 1.7 h.", "PBEsol+U single point, 3 runs (56 atoms, spin-polarised): from 31 s (18 k-points) to 76 s (48 k-points) on 16 vCPUs (AMD EPYC), summing to 2.4 min.", "PBEsol+U search for the lowest filling of the orbitals (56 atoms, 4 k-points, spin-polarised, light settings): 2.9 min on 4 vCPUs (AMD EPYC).", "PBEsol+U relaxation (56 atoms, 18 k-points, spin-polarised, 7 steps): 1.9 min on 16 vCPUs (AMD EPYC).", "PBEsol+U single point with band energies, 2 runs (56 atoms, 48 k-points, spin-polarised): 70 s (bands at 10 k-points) and 2.7 min (bands at 28 k-points) on 16 vCPUs (AMD EPYC).", "PBEsol+U DFPT permittivity and Born charges with their ground state (56 atoms, 24 k-points, further k-points of its own for the field's response, spin-polarised): 3.8 min on 16 vCPUs (AMD EPYC).", "phono3py and FourPhonon, phonon Boltzmann transport with three-phonon scattering and randomly sampled four-phonon processes, after a fit of force constants to given forces (56 atoms, 75 three-phonon q-points): 12 min on 16 vCPUs (Intel Xeon).", "Together these used 33 vCPU-hours."]}}